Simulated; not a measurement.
{"formula": "BiSc4TeSe2", "space_group": "P2/m", "property": "electric field gradients and quadrupole couplings", "method": {"name": "r²SCAN", "program": "dft", "known_error": "In our tests on 74 crystals, 83 quadrupole couplings of various elements lay typically 10% from the measured ones, and within 25% four times in five, though small ones can be far off."}, "notes": ["The gradients are for atoms at rest. Vzz is the tensor's principal value of largest size. A coupling is the size of eQVzz/h, for the isotope's tabulated quadrupole moment Q (Stone, IAEA, INDC(NDS)-0833, 2021, and for Bi arXiv:2503.19488). A site's number counts its element's sites in the structure's order. The gradients are calculated with harder PAW data than usual, which can change the gradients at elements other than Bi by about a tenth.", "Spin–orbit coupling is left out, which can move the gradients at and beside Bi and Te. In our tests it moved some heavy elements' by next to nothing, and Bi's in Bi₂Se₃ by over half."], "caution": "Some of these results are doubtful; see the notes after them.", "structure": {"cell": {"a": 6.944, "b": 4.006, "c": 7.049, "beta": 109.16}, "sites": [["Bi", "1a", 0, 0, 0], ["Sc", "2m", 0.2356, 0, 0.7166], ["Sc", "2n", 0.2567, 0.5, 0.2796], ["Te", "1e", 0.5, 0.5, 0], ["Se", "1f", 0, 0.5, 0.5], ["Se", "1g", 0.5, 0, 0.5]], "relaxed_in": "r²SCAN", "starting_structure": "a calculated one from the Alexandria database"}, "values": {"sites": {"Bi": {"Vzz_1e21_V_per_m2": -3.69, "asymmetry": 0.77, "Vzz_axis": "at 51° to its shortest bond (to Sc)", "isotope": "209Bi", "quadrupole_coupling_size_MHz": 37.7, "highest_NQR_line_MHz": 5.97}, "Sc1": {"Vzz_1e21_V_per_m2": -0.71, "asymmetry": 0.18, "isotope": "45Sc", "quadrupole_coupling_size_MHz": 3.75, "highest_NQR_line_MHz": 0.801}, "Sc2": {"Vzz_1e21_V_per_m2": 0.78, "asymmetry": 0.09, "isotope": "45Sc", "quadrupole_coupling_size_MHz": 4.14, "highest_NQR_line_MHz": 0.885}, "Te": {"Vzz_1e21_V_per_m2": 5.06, "asymmetry": 0.1}, "Se1": {"Vzz_1e21_V_per_m2": -2.81, "asymmetry": 0.19}, "Se2": {"Vzz_1e21_V_per_m2": -2.89, "asymmetry": 0.15}}}, "ground_state": {"method": "r²SCAN", "program": "dft", "energy_above_hull_meV_per_atom": 56, "magnetic_order": "none"}, "notes_on_the_results": {"notes": ["By Löwdin's projections, Bi's p orbital along the axis of Vzz holds 1.38 electrons, and the two across it 1.35 each on average. These counts move charge from anions to cations, so they compare only between sites with like neighbours, and to about 0.03 electron. In our tests an imbalance of under 0.2 electron followed the gradient poorly.", "At Sc1, Sc2, Te, Se1 and Se2, a coarser mesh of k-points may change the gradient by up to a quarter, or by 0.04 × 10²¹ V/m² where it is small."]}, "run_times": {"this_property": ["r²SCAN single point with electric field gradients, 2 runs (8 atoms, 800 eV cutoff): 47 s (1,008 k-points) and 88 s (2,000 k-points) on 16 vCPUs (AMD EPYC).", "r²SCAN single point (8 atoms, 432 k-points): 14 s on 16 vCPUs (AMD EPYC).", "Together these used 40 vCPU-minutes."]}}